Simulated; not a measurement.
{"formula": "Pb2AuI7", "space_group": "P-1", "property": "effective masses", "method": {"name": "r²SCAN+rVV10 without spin–orbit coupling or phonons, as the bare bands' conductivity masses, averaged over each edge's carriers at 300 K", "program": "The DFT code and BoltzTraP2 26.3.1", "known_error": "In our tests against HSE06 with spin–orbit coupling, r²SCAN's mean masses were 8% off for the electrons of 12 semiconductors and 13% off for the holes of nine, which were mostly too light."}, "notes": ["A carrier's mass is the harmonic mean over directions.", "The distance to the next band is the least at one k-point, among the states within 0.1 eV of the edge.", "Spin–orbit coupling on its heavy atoms can change the masses markedly.", "Coordinates of k are in the reciprocal axes of the conventional cell.", "The remaining notes are on the crystal's structure and ground state.", "With spin–orbit coupling a gap in r²SCAN+rVV10 is usually too narrow, so it needn't be nearer the real one than the gap without."], "caution": "Some of these results are doubtful; see the notes after them.", "structure": {"cell": {"a": 4.53, "b": 7.454, "c": 12.251, "alpha": 76.01, "beta": 84.22, "gamma": 73.19}, "sites": [["Pb", "2i", 0.3413, 0.2267, 0.6415], ["Au", "1a", 0, 0, 0], ["I", "1b", 0, 0, 0.5], ["I", "2i", 0.0197, 0.8997, 0.8045], ["I", "2i", 0.2367, 0.2904, 0.9049], ["I", "2i", 0.3007, 0.4634, 0.3629]], "relaxed_in": "r²SCAN+rVV10", "starting_structure": "a calculated one from the Open Quantum Materials Database"}, "values": {"electron_mass_mₑ": 0.74, "electron_masses_by_direction_mₑ": {"along c": 0.27, "at 16° from b": 5.0, "at 6° from the normal to the bc plane": 12}, "electron_density_of_states_mass_mₑ": 2.5, "effective_density_of_conduction_states_at_300_K_per_cm3": 1e+20, "conduction_bottom_at": "zone-boundary point k = (0.5, 0.5, 0)", "distance_to_the_next_conduction_band_eV": 1.77, "hole_mass_mₑ": 1.3, "hole_masses_by_direction_mₑ": {"at 12° from c": 0.68, "at 5° from the normal to the ac plane": 1.7, "at 17° from a": 3.7}, "hole_density_of_states_mass_mₑ": 2.6, "effective_density_of_valence_states_at_300_K_per_cm3": 1e+20, "valence_top_at": "near k = (0.12, 0.15, −0.1)", "distance_to_the_next_valence_band_eV": 0.07}, "ground_state": {"method": "r²SCAN+rVV10", "program": "dft", "energy_above_hull_meV_per_atom": 0, "magnetic_order": "none"}, "notes_on_the_results": {"notes": ["HSE06 puts the valence top at Γ, so the holes' masses may differ from these.", "The remaining notes are on the crystal's structure and ground state.", "In our tests on compounds of Rh, Ir, Pd, Pt or Au with oxygen or a halogen, so narrow a gap in r²SCAN+rVV10 was typically 45 to 65% narrower than HSE06's, which may itself be too wide."]}, "run_times": {"this_property": ["r²SCAN+rVV10 single point with band energies, 5 runs (10 atoms, 30 k-points): from 11 s (bands at 82 k-points) to 27 s (bands at 320 k-points) on 16 vCPUs (AMD EPYC), summing to 99 s.", "r²SCAN+rVV10 single point with band energies (10 atoms, 30 k-points, bands at 1 k-point): 16 s on 4 vCPUs (AMD EPYC).", "BoltzTraP2, band interpolation and Boltzmann transport (10 atoms, 7 bands, 604 irreducible k-points): 11 s on 4 vCPUs (AMD EPYC).", "Together these used 28 vCPU-minutes."]}}